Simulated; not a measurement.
{"formula": "Rb7O2Br3", "space_group": "I4/mmm", "property": "orbital make-up of the electronic states", "method": {"name": "r²SCAN+rVV10, with Löwdin's projections of the states", "program": "our DFT code", "known_error": "In our tests on 61 crystals, our DFT code and VASP agreed within 0.05 eV on a centre and 1 point on a share nine times in ten, but another choice of orbitals often changes a share by 10 to 60% of itself, and typically moves a centre by 0.1 eV, or by 0.3 for an early metal's d and 0.7 for a metal's p."}, "notes": ["Our DFT code projects the states on free atoms' orbitals, made orthogonal by Löwdin's method, and our own script averages over energy, so counts and shares are approximate.", "A shell's centre is the mean energy of the middle 80% of its filled states, over all its element's atoms, and its marks are the means around their 10% and 90% points. Its count includes its share of the bonds, so a formally empty shell has one too.", "What a shell has below the lowest energy that is counted, as in the 2s bands of N, O and F, is left out, so its count can be short.", "Energies are from the valence-band top, and states are counted down to −12 eV, or −17 for Rb 4p. A shell may have gaps between its marks, so its centre is a mean and needn't be a level. Weight in a distant band can pull a mark far out, and the centre too.", "The shares of the highest filled and the lowest empty state are means over any states that are degenerate with them. Those within 0.3 eV can differ, since a flatter band nearby can outweigh that state.", "These states are calculated without spin–orbit coupling, which would split Br 4p and Rb 4p."], "caution": "Some of these results are doubtful; see the notes after them.", "values": {"filled_shells": {"Rb 4p": {"electrons_per_atom": 6.0, "centre_eV": -11.86, "lower_mark_eV": -12.4, "upper_mark_eV": -11.1}, "O 2p": {"electrons_per_atom": 5.4, "centre_eV": -0.6, "lower_mark_eV": -1.0, "upper_mark_eV": -0.2}, "Br 4p": {"electrons_per_atom": 5.7, "centre_eV": -4.21, "lower_mark_eV": -4.5, "upper_mark_eV": -4.0}}, "shares_within_0.3_eV_of_the_valence_band_top_percent": {"O 2p": 92, "the rest": 8}, "shares_within_0.3_eV_of_the_conduction_band_bottom_percent": {"O 2p": 2, "Br 4p": 2, "the rest": 97}, "shares_of_the_highest_filled_state_percent": {"O 2p": 94, "the rest": 6}, "shares_of_the_lowest_empty_state_percent": {"the rest": 100}}, "structure": {"cell": {"a": 5.403, "c": 27.801}, "sites": [["Rb", "2a", 0, 0, 0], ["Rb", "4e", 0, 0, 0.1933], ["Rb", "8g", 0, 0.5, 0.0952], ["O", "4e", 0, 0, 0.0989], ["Br", "2b", 0, 0, 0.5], ["Br", "4e", 0, 0, 0.3189]], "relaxed_in": "r²SCAN+rVV10", "starting_structure": "a calculated one from the Open Quantum Materials Database"}, "ground_state": {"method": "r²SCAN+rVV10", "program": "our DFT code", "energy_above_hull_meV_per_atom": 17, "magnetic_order": "none"}, "notes_on_the_results": {"notes": ["The highest energy at which Rb 4p holds most of the states is −10.97 eV, and the next band begins 6.30 eV above that.", "The rest of the states lies in shells that aren't named, such as most elements' outer s, or in no orbital, as between the atoms. At the conduction-band bottom it is so large that the named shells are a poor description. Most metals' empty p shells aren't projected on, so their neighbours' counts and shares take in part of that weight.", "The remaining notes are on the crystal's structure and ground state.", "At its size, the gap in r²SCAN+rVV10 is typically 20 to 40% too narrow, by our tests, and can be under half the real one."]}, "run_times": {"this_property": ["Our DFT code, r²SCAN+rVV10 single point with density of states (12 atoms, 6×6×6 k-mesh, 11×11×11 k-mesh for the density of states): 36 s on 16 vCPUs (Intel Xeon)."]}}